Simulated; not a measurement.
{"series": "recombinative desorption, as the site's atoms change (reaction: Cl* + H* → HCl(g); crystal: Si; face: (111); cover of the other sites: H; site: two neighbouring top atoms)", "what_changes": "the site's atoms", "about": "These values are gathered from the members' own records, and the series may have further members that aren't given here. A pair of members is compared in the methods that have both. The methods disagree on it if two put it in opposite orders, each by more than any stated margin, and it's otherwise too close to tell if one is within that margin. Signs are counted likewise. A percentage is null where the mean size is within the margin. Agreement between methods doesn't show that they're right.", "quantities": [{"quantity": "the barrier from the lowest earlier minimum on the surface to the saddle, in eV", "methods_and_checks": ["Plane-wave PAW DFT on slabs in the DFT code, with no zero-point terms. A learned potential proposed the structures, r²SCAN+rVV10 converged them, and any other method is a single point on those. This sort of step missed our check against measurements. Against 6 measured barriers to the desorption of H₂ from Si, Ge and diamond, and of HCl and HBr from Ge, with zero-point terms added and the lowest of our mechanisms for each, r²SCAN+rVV10 was off by 0.33 eV on average (15% of their mean size), and too high in 4. On the same structures the error was 0.34 eV (15%) in HSE06-D3(BJ), 0.43 eV (19%) in rev-vdW-DF2, 0.49 eV (21%) in RPBE. Of 8 differences over 0.3 eV between those cases, r²SCAN+rVV10 had the right sign in 8, and was off by 0.63 eV (39%) on average. Most of the references rest on desorption peaks with an assumed prefactor, and are uncertain by about 15%. The largest misses, on diamond, are each for one mechanism. RPBE has no dispersion term, so can put a state that dispersion binds, as it does a large adsorbed molecule, far too high. The methods' agreement is therefore also counted without it."], "members": [{"member": "at two neighbouring top atoms (Ge–Cl and Ge–H)", "note": "Its own record lists a doubt. Its saddle is very loose, or another motion's.", "r²SCAN+rVV10": 2.22, "HSE06-D3(BJ)": 2.2, "rev-vdW-DF2": 1.91, "RPBE": 1.9}, {"member": "at two neighbouring top atoms (Si–Cl and Ge–H)", "note": "Its own record lists a doubt. Its saddle is very loose, or another motion's.", "r²SCAN+rVV10": 2.7, "HSE06-D3(BJ)": 2.68, "rev-vdW-DF2": 2.39, "RPBE": 2.4}, {"member": "at two neighbouring top atoms (Si–Cl and Si–H)", "note": "Its own record lists a doubt. Its saddle is very loose, or another motion's.", "r²SCAN+rVV10": 3.16, "HSE06-D3(BJ)": 3.1, "rev-vdW-DF2": 2.89, "RPBE": 2.9}], "agreement": {"margin": 0.03, "all methods but RPBE": {"on_each_member's_sign": {"agree": 3, "disagree": 0}, "on_each_pair's_order": {"agree": 3, "disagree": 0}}, "all methods": {"on_each_member's_sign": {"agree": 3, "disagree": 0}, "on_each_pair's_order": {"agree": 3, "disagree": 0}}, "HSE06-D3(BJ) against r²SCAN+rVV10": {"on_each_member's_sign": {"agree": 3, "disagree": 0}, "on_each_pair's_order": {"agree": 3, "disagree": 0}, "mean_difference": -0.0333, "mean_absolute_difference_as_percent_of_the_mean_size": 1.2, "mean_absolute_difference_in_changes_between_members_as_percent_of_their_mean_size": 4.3}, "rev-vdW-DF2 against r²SCAN+rVV10": {"on_each_member's_sign": {"agree": 3, "disagree": 0}, "on_each_pair's_order": {"agree": 3, "disagree": 0}, "mean_difference": -0.297, "mean_absolute_difference_as_percent_of_the_mean_size": 11.0, "mean_absolute_difference_in_changes_between_members_as_percent_of_their_mean_size": 4.3}, "RPBE against r²SCAN+rVV10": {"on_each_member's_sign": {"agree": 3, "disagree": 0}, "on_each_pair's_order": {"agree": 3, "disagree": 0}, "mean_difference": -0.293, "mean_absolute_difference_as_percent_of_the_mean_size": 10.9, "mean_absolute_difference_in_changes_between_members_as_percent_of_their_mean_size": 6.4}}}, {"quantity": "the largest rise on the whole way from the reactants to the products, any desorption included, in eV", "methods_and_checks": ["Plane-wave PAW DFT on slabs in the DFT code, with no zero-point terms. A learned potential proposed the structures, r²SCAN+rVV10 converged them, and any other method is a single point on those. This sort of step missed our check against measurements. Against 6 measured barriers to the desorption of H₂ from Si, Ge and diamond, and of HCl and HBr from Ge, with zero-point terms added and the lowest of our mechanisms for each, r²SCAN+rVV10 was off by 0.33 eV on average (15% of their mean size), and too high in 4. On the same structures the error was 0.34 eV (15%) in HSE06-D3(BJ), 0.43 eV (19%) in rev-vdW-DF2, 0.49 eV (21%) in RPBE. Of 8 differences over 0.3 eV between those cases, r²SCAN+rVV10 had the right sign in 8, and was off by 0.63 eV (39%) on average. Most of the references rest on desorption peaks with an assumed prefactor, and are uncertain by about 15%. The largest misses, on diamond, are each for one mechanism. RPBE has no dispersion term, so can put a state that dispersion binds, as it does a large adsorbed molecule, far too high. The methods' agreement is therefore also counted without it."], "members": [{"member": "at two neighbouring top atoms (Ge–Cl and Ge–H)", "note": "Its own record lists a doubt.", "r²SCAN+rVV10": 2.48, "HSE06-D3(BJ)": 2.5, "rev-vdW-DF2": 2.4, "RPBE": 2.01}, {"member": "at two neighbouring top atoms (Si–Cl and Ge–H)", "note": "Its own record lists a doubt.", "r²SCAN+rVV10": 2.93, "HSE06-D3(BJ)": 2.92, "rev-vdW-DF2": 2.86, "RPBE": 2.45}, {"member": "at two neighbouring top atoms (Si–Cl and Si–H)", "note": "Its own record lists a doubt.", "r²SCAN+rVV10": 3.2, "HSE06-D3(BJ)": 3.18, "rev-vdW-DF2": 3.17, "RPBE": 2.9}], "agreement": {"margin": 0.03, "all methods but RPBE": {"on_each_member's_sign": {"agree": 3, "disagree": 0}, "on_each_pair's_order": {"agree": 3, "disagree": 0}}, "all methods": {"on_each_member's_sign": {"agree": 3, "disagree": 0}, "on_each_pair's_order": {"agree": 3, "disagree": 0}}, "HSE06-D3(BJ) against r²SCAN+rVV10": {"on_each_member's_sign": {"agree": 3, "disagree": 0}, "on_each_pair's_order": {"agree": 3, "disagree": 0}, "mean_difference": -0.00333, "mean_absolute_difference_as_percent_of_the_mean_size": 0.6, "mean_absolute_difference_in_changes_between_members_as_percent_of_their_mean_size": 5.6}, "rev-vdW-DF2 against r²SCAN+rVV10": {"on_each_member's_sign": {"agree": 3, "disagree": 0}, "on_each_pair's_order": {"agree": 3, "disagree": 0}, "mean_difference": -0.06, "mean_absolute_difference_as_percent_of_the_mean_size": 2.1, "mean_absolute_difference_in_changes_between_members_as_percent_of_their_mean_size": 6.9}, "RPBE against r²SCAN+rVV10": {"on_each_member's_sign": {"agree": 3, "disagree": 0}, "on_each_pair's_order": {"agree": 3, "disagree": 0}, "mean_difference": -0.417, "mean_absolute_difference_as_percent_of_the_mean_size": 14.5, "mean_absolute_difference_in_changes_between_members_as_percent_of_their_mean_size": 25.0}}}, {"quantity": "the reaction energy, in eV", "methods_and_checks": ["Plane-wave PAW DFT on slabs in the DFT code, with no zero-point terms. A learned potential proposed the structures, r²SCAN+rVV10 converged them, and any other method is a single point on those. This sort of step missed our check against measurements. Against 6 measured barriers to the desorption of H₂ from Si, Ge and diamond, and of HCl and HBr from Ge, with zero-point terms added and the lowest of our mechanisms for each, r²SCAN+rVV10 was off by 0.33 eV on average (15% of their mean size), and too high in 4. On the same structures the error was 0.34 eV (15%) in HSE06-D3(BJ), 0.43 eV (19%) in rev-vdW-DF2, 0.49 eV (21%) in RPBE. Of 8 differences over 0.3 eV between those cases, r²SCAN+rVV10 had the right sign in 8, and was off by 0.63 eV (39%) on average. Most of the references rest on desorption peaks with an assumed prefactor, and are uncertain by about 15%. The largest misses, on diamond, are each for one mechanism. RPBE has no dispersion term, so can put a state that dispersion binds, as it does a large adsorbed molecule, far too high. The methods' agreement is therefore also counted without it."], "members": [{"member": "at two neighbouring top atoms (Ge–Cl and Ge–H)", "note": "Its own record lists a doubt.", "r²SCAN+rVV10": 2.48, "HSE06-D3(BJ)": 2.5, "rev-vdW-DF2": 2.4, "RPBE": 2.01}, {"member": "at two neighbouring top atoms (Si–Cl and Ge–H)", "note": "Its own record lists a doubt.", "r²SCAN+rVV10": 2.93, "HSE06-D3(BJ)": 2.92, "rev-vdW-DF2": 2.86, "RPBE": 2.45}, {"member": "at two neighbouring top atoms (Si–Cl and Si–H)", "note": "Its own record lists a doubt.", "r²SCAN+rVV10": 3.2, "HSE06-D3(BJ)": 3.18, "rev-vdW-DF2": 3.17, "RPBE": 2.77}], "agreement": {"margin": 0.03, "all methods but RPBE": {"on_each_member's_sign": {"agree": 3, "disagree": 0}, "on_each_pair's_order": {"agree": 3, "disagree": 0}}, "all methods": {"on_each_member's_sign": {"agree": 3, "disagree": 0}, "on_each_pair's_order": {"agree": 3, "disagree": 0}}, "HSE06-D3(BJ) against r²SCAN+rVV10": {"on_each_member's_sign": {"agree": 3, "disagree": 0}, "on_each_pair's_order": {"agree": 3, "disagree": 0}, "mean_difference": -0.00333, "mean_absolute_difference_as_percent_of_the_mean_size": 0.6, "mean_absolute_difference_in_changes_between_members_as_percent_of_their_mean_size": 5.6}, "rev-vdW-DF2 against r²SCAN+rVV10": {"on_each_member's_sign": {"agree": 3, "disagree": 0}, "on_each_pair's_order": {"agree": 3, "disagree": 0}, "mean_difference": -0.06, "mean_absolute_difference_as_percent_of_the_mean_size": 2.1, "mean_absolute_difference_in_changes_between_members_as_percent_of_their_mean_size": 6.9}, "RPBE against r²SCAN+rVV10": {"on_each_member's_sign": {"agree": 3, "disagree": 0}, "on_each_pair's_order": {"agree": 3, "disagree": 0}, "mean_difference": -0.46, "mean_absolute_difference_as_percent_of_the_mean_size": 16.0, "mean_absolute_difference_in_changes_between_members_as_percent_of_their_mean_size": 6.9}}}]}